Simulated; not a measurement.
{"material": "amorphous Ti₆₃Hf₃₇ oxide", "nominal_atomic_percent": {"Hf": 12.33, "O": 66.67, "Ti": 21.0}, "how_its_cells_were_made": "The learned potential PET-MAD-S 1.6 cooled 6 melts of about 100 atoms (starting temperature 3300 to 4300 K) at 73 to 94 K/ps, with its pressure corrected to DFT's, to 45% of their starting temperature, and then to 300 K in a few ps. VASP, in r²SCAN+rVV10 without spin, then relaxed each glass's atoms and volume at 0 K. Springs kept the hot anions from pairing. So fast a quench leaves more disorder than a real glass has, and the composition may really crystallise or unmix.", "cell": "Number 1 of 6. One cell's values scatter about the glass's.", "atoms_in_the_cell": {"Hf": 12, "O": 66, "Ti": 21}, "structure": {"method": "A learned potential's quench, last relaxed in r²SCAN+rVV10 by our DFT code.", "cubic_cell_side_angstrom": 10.383, "positions_angstrom": {"Hf": [[4.2, 6.83, 6.38], [1.97, 9.37, 3.21], [8.88, 5.26, 4.11], [6.46, 5.96, 8.81], [8.91, 4.01, 7.09], [4.02, 7.25, 1.15], [9.66, 6.48, 9.68], [8.09, 3.99, 0.61], [7.3, 7.59, 6.28], [1.54, 5.14, 1.28], [6.24, 1.89, 9.01], [5.35, 4.79, 3.39]], "O": [[8.68, 6.83, 2.65], [5.75, 7.92, 8.12], [3.93, 5.66, 7.97], [5.7, 0.6, 5.22], [0.79, 0.36, 0.18], [0.18, 2.37, 4.14], [2.12, 6.2, 6.23], [1.36, 3.1, 1.5], [3.31, 0.6, 6.49], [9.54, 8.48, 10.06], [2.46, 3.36, 7.4], [1.4, 8.99, 8.77], [4.29, 2.6, 9.66], [1.23, 6.9, 0.12], [1.65, 4.62, 3.36], [8.7, 3.8, 2.65], [5.51, 6.87, 2.54], [10.36, 2.79, 7.67], [0.09, 9.59, 4.2], [1.65, 0.95, 2.68], [9.75, 2.49, 10.35], [8.47, 4.82, 8.9], [9.48, 0.24, 8.39], [7.94, 9.39, 6.99], [3.97, 2.69, 2.67], [8.41, 0.99, 5.25], [0.3, 8.47, 6.6], [9.94, 5.08, 0.74], [8.12, 3.46, 5.21], [1.94, 1.03, 8.45], [6.97, 5.61, 4.18], [0.11, 4.3, 5.73], [6.13, 4.15, 1.6], [5.41, 0.46, 1.74], [3.76, 0.06, 3.8], [5.79, 8.31, 0.55], [2.48, 4.59, 9.92], [8.81, 6.03, 6.15], [7.04, 10.22, 9.7], [3.99, 5.71, 4.63], [7.61, 6.2, 0.36], [4.95, 5.96, 10.19], [7.6, 2.43, 7.54], [6.99, 1.56, 3.13], [0.27, 6.66, 4.41], [2.55, 2.69, 5.01], [3.39, 8.65, 6.99], [0.39, 8.74, 1.95], [6.29, 3.99, 9.5], [8.43, 8.44, 4.79], [5.58, 3.1, 4.55], [3.56, 8.18, 9.73], [7.3, 2.08, 0.4], [2.89, 8.27, 4.63], [9.15, 1.0, 2.25], [2.85, 9.07, 1.41], [3.74, 5.11, 1.72], [0.43, 5.83, 8.1], [2.3, 6.91, 2.49], [5.21, 2.43, 7.16], [8.13, 7.29, 8.35], [5.51, 8.21, 5.49], [6.2, 5.87, 6.81], [7.79, 9.13, 2.08], [4.8, 0.4, 8.67], [0.64, 0.64, 6.21]], "Ti": [[0.32, 1.54, 1.41], [4.25, 9.68, 5.46], [9.31, 8.54, 3.08], [1.38, 8.77, 0.19], [9.44, 9.95, 5.79], [8.35, 9.25, 8.85], [5.04, 9.06, 9.32], [1.84, 9.78, 7.26], [7.18, 0.57, 1.54], [2.18, 6.19, 4.16], [7.02, 7.4, 1.68], [2.2, 2.68, 3.23], [0.99, 2.61, 5.89], [0.17, 1.49, 9.01], [3.54, 1.86, 7.93], [0.31, 6.69, 6.33], [4.66, 4.18, 0.29], [8.78, 2.14, 3.79], [2.28, 5.0, 8.15], [6.51, 2.18, 5.85], [5.09, 1.37, 3.38]]}}, "density": {"method": "The volume that VASP's r²SCAN+rVV10 gave after the learned potential's quench.", "known_error": "It was 4% from the measured density (root mean square) in 45 oxide glasses and dense films.", "g_per_cm3": 6.24}, "thermal_conductivity": {"method": "Calculated by the harmonic theory of Allen and Feldman, in r²SCAN+rVV10 without spin, by our plane-wave PAW DFT code. That relaxed the cell's atoms again at its volume, to 0.003 eV/Å, and found its force constants by perturbation theory, at 500 eV and Γ. They were interpolated to 4×4×4 wavevectors, with the long-ranged forces of the Born charges. A mode's diffusivity sums its couplings to the others by the heat flux, and we gave that sum's delta function a Gaussian's standard deviation of 1.2 meV, which is four spacings of the lower half of the modes. The modes have Bose–Einstein statistics, and the structure is frozen at every temperature. Anharmonicity, the long free paths of sound waves, any electrons' heat and a film's interfaces are left out.", "known_error": "It usually reads low, and it failed its check on films. For about 55 bulk oxide glasses at room temperature, it gave a median 0.8 of the measured value, and 0.65 to 1.1 for eight in ten. About a quarter of those were measured as diffusivities, which we multiplied by our own heat capacities. For 19 oxide and nitride films the median was 0.8 too, but that range was 0.5 to 1.6, and it predicted the changes between one laboratory's films no better than assuming none. In–Zn and In–Ga–Zn oxides read 0.45 to 0.75, and no oxide of Hf or Zr could be checked. Other temperatures are nearly unchecked, and the cold values can be much lower still, as Si₃N₄'s was at 100 K.", "at_300_k_w_per_m_k": 1.03, "along_x_y_and_z_at_300_k_w_per_m_k": [1.01, 0.976, 1.1], "by_temperature_w_per_m_k": {"100 K": 0.447, "150 K": 0.66, "200 K": 0.823, "250 K": 0.942, "300 K": 1.03, "400 K": 1.14, "500 K": 1.2, "600 K": 1.24}}, "dielectric_response": {"method": "Perturbation theory in r²SCAN+rVV10 by our DFT code, on a shifted 2×2×2 mesh, with the ions' part from the harmonic modes at Γ. One soft mode can dominate that part in a cell.", "known_error": "These weren't themselves checked against measurements. In 356 oxide cells both constants were a median 2% above those of a method in VASP, whose static constant erred by about 25% against measured oxides. That one was 1.6 to 1.8 times too high for five of nine films with much La or Zr, and only 0.4 to 0.6 of the four highest measured constants, those of Nb₂O₅, SrTa₂O₆, LaLuO₃ and a bismuth borate.", "electronic_dielectric_constant": 5.3, "static_dielectric_constant": 28.6, "mean_born_charges_e": {"Hf": 5.3, "O": -2.59, "Ti": 5.12}}, "run_times": ["r²SCAN+rVV10 relaxation, perturbation theory with a field and Allen–Feldman sums in our DFT code (99 atoms): 607 s on 16 vCPUs (AMD EPYC)."]}